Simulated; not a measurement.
{"formula": "AgTiPS5", "space_group": "P-1", "property": "electric field gradients and quadrupole couplings", "method": {"name": "r²SCAN+rVV10", "program": "dft", "known_error": "In our tests on 74 crystals, 83 quadrupole couplings of various elements lay typically 10% from the measured ones, and within 25% four times in five, though small ones can be far off."}, "notes": ["The gradients are for atoms at rest. Vzz is the tensor's principal value of largest size. A coupling is the size of eQVzz/h, for the isotope's tabulated quadrupole moment Q (Stone, IAEA, INDC(NDS)-0833, 2021). A site's number counts its element's sites in the structure's order.", "The remaining notes are on the crystal's structure and ground state.", "r²SCAN+rVV10 puts Cu's and Ag's filled d levels too high, so such a compound's gap is typically 0.6 to 1.1 eV too narrow, and can close."], "caution": "Some of these results are doubtful; see the notes after them.", "values": {"sites": {"Ag1": {"Vzz_1e21_V_per_m2": 6.27, "asymmetry": 0.92}, "Ag2": {"Vzz_1e21_V_per_m2": -7.04, "asymmetry": 0.52}, "Ti1": {"Vzz_1e21_V_per_m2": -2.74, "asymmetry": 0.93, "Vzz_axis": "at 58° to its shortest bond (to S)", "isotope": "49Ti", "quadrupole_coupling_size_MHz": 16.4, "highest_NQR_line_MHz": 3.18}, "Ti2": {"Vzz_1e21_V_per_m2": -3.63, "asymmetry": 0.55, "Vzz_axis": "at 62° to its shortest bond (to S)", "isotope": "49Ti", "quadrupole_coupling_size_MHz": 21.7, "highest_NQR_line_MHz": 4.51}, "P1": {"Vzz_1e21_V_per_m2": -2.87, "asymmetry": 0.3}, "P2": {"Vzz_1e21_V_per_m2": -2.74, "asymmetry": 0.23}, "S1": {"Vzz_1e21_V_per_m2": 14.3, "asymmetry": 0.21, "isotope": "33S", "quadrupole_coupling_size_MHz": 24.0, "highest_NQR_line_MHz": 12.1}, "S2": {"Vzz_1e21_V_per_m2": 3.75, "asymmetry": 0.26, "isotope": "33S", "quadrupole_coupling_size_MHz": 6.3, "highest_NQR_line_MHz": 3.18}, "S3": {"Vzz_1e21_V_per_m2": 17.6, "asymmetry": 0.52, "isotope": "33S", "quadrupole_coupling_size_MHz": 29.5, "highest_NQR_line_MHz": 15.4}, "S4": {"Vzz_1e21_V_per_m2": 13.7, "asymmetry": 0.14, "isotope": "33S", "quadrupole_coupling_size_MHz": 23.0, "highest_NQR_line_MHz": 11.5}, "S5": {"Vzz_1e21_V_per_m2": 13.8, "asymmetry": 0.07, "isotope": "33S", "quadrupole_coupling_size_MHz": 23.1, "highest_NQR_line_MHz": 11.6}, "S6": {"Vzz_1e21_V_per_m2": 13.9, "asymmetry": 0.06, "isotope": "33S", "quadrupole_coupling_size_MHz": 23.4, "highest_NQR_line_MHz": 11.7}, "S7": {"Vzz_1e21_V_per_m2": 13.7, "asymmetry": 0.11, "isotope": "33S", "quadrupole_coupling_size_MHz": 23.1, "highest_NQR_line_MHz": 11.6}, "S8": {"Vzz_1e21_V_per_m2": 16.3, "asymmetry": 0.57, "isotope": "33S", "quadrupole_coupling_size_MHz": 27.3, "highest_NQR_line_MHz": 14.4}, "S9": {"Vzz_1e21_V_per_m2": 13.4, "asymmetry": 0.32, "isotope": "33S", "quadrupole_coupling_size_MHz": 22.5, "highest_NQR_line_MHz": 11.5}, "S10": {"Vzz_1e21_V_per_m2": 4.1, "asymmetry": 0.33, "isotope": "33S", "quadrupole_coupling_size_MHz": 6.88, "highest_NQR_line_MHz": 3.5}}}, "structure": {"cell": {"a": 7.165, "b": 6.965, "c": 15.12, "alpha": 78.57, "beta": 89.7, "gamma": 77.27}, "sites": [["Ag", "2i", 0.0471, 0.2824, 0.3679], ["Ag", "2i", 0.4467, 0.7542, 0.8471], ["Ti", "2i", 0.2258, 0.4987, 0.5], ["Ti", "2i", 0.2731, 0.5024, -0.0002], ["P", "2i", 0.0648, 0.2019, 0.1395], ["P", "2i", 0.461, 0.6693, 0.6352], ["S", "2i", 0.0024, 0.4855, 0.8853], ["S", "2i", 0.0517, 0.2484, 0.5393], ["S", "2i", 0.0986, 0.0426, 0.2637], ["S", "2i", 0.1486, 0.859, 0.9355], ["S", "2i", 0.273, 0.5259, 0.3375], ["S", "2i", 0.2813, 0.4701, 0.6635], ["S", "2i", 0.3037, 0.1447, 0.0621], ["S", "2i", 0.4111, 0.9104, 0.6885], ["S", "2i", 0.4426, 0.7535, 0.4961], ["S", "2i", 0.4749, 0.6143, 0.0899]], "relaxed_in": "r²SCAN+rVV10", "starting_structure": "a guess, made by putting other elements into another crystal's structure, and relaxing or resizing it with learned potentials"}, "ground_state": {"method": "r²SCAN+rVV10", "program": "dft", "energy_above_hull_meV_per_atom": 9, "magnetic_order": "none"}, "notes_on_the_results": {"notes": ["Where the asymmetry is near 1, Vzz's sign and axis say little."]}, "run_times": {"this_property": ["r²SCAN+rVV10 single point with electric field gradients (32 atoms, 60 k-points): 35 s on 16 vCPUs (AMD EPYC)."]}}